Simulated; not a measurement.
{"formula": "Sr2Pt3AlSi4", "space_group": "P-4m2", "property": "relaxed structure and formation energy", "method": {"name": "r²SCAN", "program": "dft", "known_error": "On alloys and other crystals with few anions or none in our tests, it missed measured formation enthalpies by 0.05 eV per atom and volumes by 1.5% on average. Its competing phases and elements may have used any of our builds. Put on one zero, their energies agreed within 0.13 meV per atom in nine of ten, but about one magnetic run in fifty ended in another state."}, "notes": ["A learned potential took the relaxation's first steps, and DFT finished it. No distortion of lower symmetry was looked for, except any that an order of spins or orbitals brings, so the crystal may be unstable against one.", "The values with spin–orbit coupling rest on a further run, with no atom moved. All the others leave it out.", "The hull is built from a list of measured and predicted phases of these elements, in the same method. Most of those were relaxed by a learned potential and then loosely by DFT, which in a few left the potential's cell as it was.", "In our tests the cohesive energies of 22 transition metals missed by 0.4 eV per atom on average, and a compound carries its elements' errors in proportion.", "The states at the Fermi level are averaged over about 0.1 eV.", "A label such as Pt1 counts that element's sites, in the structure's order.", "The formation energy is relative to fcc Sr (ferromagnetic in r²SCAN, unlike the real metal; the moments lower that metal by about 8 meV per Sr atom), fcc Pt, fcc Al and diamond Si.", "Our list of phases has no other structure of this formula, so none was compared."], "values": {"formation_energy_eV_per_atom": -0.873, "energy_above_hull_meV_per_atom": 36, "cohesive_energy_eV_per_atom": 5.16, "band_gap_eV": 0.0, "states_at_fermi_level_per_eV_per_atom": 0.35, "unenhanced_sommerfeld_coefficient_mJ_per_K2_per_mol_of_atoms": 0.82, "density_g_per_cm3": 8.09, "volume_Å3_per_atom": 18.47, "magnetic_order": "none", "formation_energy_with_spin_orbit_eV_per_atom": -0.863, "band_gap_with_spin_orbit_eV": 0.0, "states_at_fermi_level_with_spin_orbit_per_eV_per_atom": 0.35, "dimensions_of_bonding": 3, "is_polar": false, "nearest_neighbours_Å": {"Pt–Si": 2.44, "Al–Si": 2.57, "Sr–Si": 3.21}, "neighbours": {"Sr": "8 Si (4 at 3.21 and 4 at 3.30 Å), 6 Pt (4 at 3.27 and 2 at 3.37 Å) and 2 Al at 3.37 Å", "Pt1": "4 Si at 2.57 Å, 4 Al at 2.99 Å and 4 Sr at 3.37 Å", "Pt2": "5 Si (4 at 2.44 and 1 at 2.48 Å) and 4 Sr at 3.27 Å", "Al": "4 Si at 2.57 Å, 4 Pt at 2.99 Å and 4 Sr at 3.37 Å", "Si1 and Si2": "4 Pt at 2.44 Å, 4 Si at 2.99 Å and 4 Sr at 3.30 Å", "Si3": "3 Pt (1 at 2.48 and 2 at 2.57 Å), 2 Al at 2.57 Å and 4 Sr at 3.21 Å"}, "shortest_distances_of_other_pairs_Å": {"Pt–Pt": 3.87}, "lowest_mixture_of_other_formulas": [{"formula": "Sr2Pt3Si5", "space_group": "Ibam", "share_of_atoms": 0.333, "formation_energy_eV_per_atom": -0.847, "structure_is_from": "Alexandria"}, {"formula": "SrPtSi3", "space_group": "I4mm", "share_of_atoms": 0.25, "formation_energy_eV_per_atom": -0.69, "structure_is_by_analogy": true}, {"formula": "SrPtSi", "space_group": "P2_13", "share_of_atoms": 0.25, "formation_energy_eV_per_atom": -1.095, "structure_is_from": "the Materials Project"}, {"formula": "Pt2Al3", "space_group": "P-3m1", "share_of_atoms": 0.167, "formation_energy_eV_per_atom": -1.083, "structure_is_from": "the Materials Project"}], "energy_above_that_mixture_meV_per_atom": 36}, "structure": {"cell": {"a": 4.231, "c": 10.319}, "sites": [["Sr", "2g", 0, 0.5, 0.2545], ["Pt", "1a", 0, 0, 0], ["Pt", "2g", 0, 0.5, 0.6187], ["Al", "1b", 0.5, 0.5, 0], ["Si", "1c", 0.5, 0.5, 0.5], ["Si", "1d", 0, 0, 0.5], ["Si", "2g", 0, 0.5, 0.8594]], "relaxed_in": "r²SCAN", "before_relaxation": {"source": "a calculated one from the Alexandria database", "space_group": "P-4m2", "cell": {"a": 4.252, "c": 10.373}, "sites": [["Sr", "2g", 0, 0.5, 0.2536], ["Pt", "1a", 0, 0, 0], ["Pt", "2g", 0, 0.5, 0.6189], ["Al", "1b", 0.5, 0.5, 0], ["Si", "1c", 0.5, 0.5, 0.5], ["Si", "1d", 0, 0, 0.5], ["Si", "2g", 0, 0.5, 0.8594]]}}, "notes_on_the_results": {"notes": ["No lower state came from starting with parallel spins."]}, "run_times": {"relaxation_and_ground_state": ["The learned potential PET-MAD, first guess at the structure, which DFT may not use (10 atoms): 10 s on 4 vCPUs (AMD EPYC).", "r²SCAN single point, 5 runs (10 atoms): from 11 s (196 k-points, light settings) to 22 s (486 k-points) on 4 vCPUs (AMD EPYC), summing to 75 s.", "r²SCAN relaxation (10 atoms, 196 k-points, 5 steps): 21 s on 4 vCPUs (AMD EPYC).", "r²SCAN single point with band energies (10 atoms, 256 k-points, bands at 126 k-points): 11 s on 16 vCPUs (AMD EPYC).", "r²SCAN single point with density of states (10 atoms, 147 k-points, 1,176-point k-mesh for the density of states): 19 s on 4 vCPUs (AMD EPYC).", "r²SCAN+SOC single point with density of states (10 atoms, 147 k-points, 1,176-point k-mesh for the density of states): 24 s on 16 vCPUs (AMD EPYC).", "Together these used 18 vCPU-minutes."]}}